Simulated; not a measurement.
{"what": "Decomposition of AlH(CH3)F in the gas", "formula": "AlCH4F", "about": "The first step by which one uncharged molecule falls into two, in the gas, which competes with atomic layer deposition. Routes of several steps, chains of radicals, reactions between molecules and those on surfaces weren't searched, and any of them can be far faster. The molecule is a precursor, a co-reactant or a possible by-product of a cycle that deposits a conductor, and may never have been made. Formulas show which atoms are joined, and no multiple bonds.", "method": {"program": "The DFT code, in Gaussian basis sets, with all electrons and scalar relativity (X2C), but for the values that are marked as in plane waves.", "search": "The learned potential OrbMol-v2 searched each species' shapes, conformers and spins. It also ranked the breaking of every bond outside a ring, and the usual eliminations, in which an atom or group moves through a ring of up to six to another that then leaves. It sought the saddles of up to six with low products. DFT followed the loss of each ligand from a metal, and what the potential found likeliest of the rest. Retro-ene steps, those that break two bonds of a ring, and most within one alkyl group weren't searched.", "structures": "The lowest few forms of each low spin, and the saddles, were relaxed in PBE0-D3(BJ), which also gave the harmonic vibrations. That used x2c-TZVPPall on C and H, and the energies' basis on other atoms.", "energies": "Single points on those structures, each with a search for lower electronic states, in x2c-TZVPPall (quadruple zeta from K on) with added diffuse functions, and with no counterpoise correction. Open shells are unrestricted, and so is a singlet where that lowers it. Each species has the spin that is lowest in ωB97M-V, which is the main method, and a saddle has the molecule's. ωB97M(2) is a double hybrid, which can fail badly for a partly filled d shell.", "CCSD(T)": "On restricted Hartree–Fock orbitals, in x2c-TZVPPall, plus MP2's change on going to x2c-QZVPPall with added diffuse functions. Hf to Hg instead have cc-pwCVTZ-PP and cc-pwCVQZ-PP, with core potentials. The valence is correlated, with any shells just under it. It isn't extrapolated to a complete basis.", "plane_waves": "Four functionals that are used on metals' surfaces are shown for comparison, and enter no rate. They are PAW single points on the same structures and spins, with 10 Å or more between periodic images, and cutoffs centred on 510 or 570 eV. RPBE has no dispersion, and optB88-vdW is close kin to rev-vdW-DF2, so their agreement shows little.", "thermal_terms": "An ideal gas of rigid rotors with unscaled harmonic vibrations, in one conformer. The entropy of modes under about 100 cm⁻¹ is damped by Grimme's formula. All the methods share these terms, and the spin–orbit shift.", "charges_and_bond_orders": "Intrinsic charges come from the DFT code's own form of intrinsic atomic orbitals, and bond orders are Wiberg–Mayer indices in similar orbitals.", "rates": "A channel with a saddle has transition-state theory's rate, with no tunnelling. One without is a rough ceiling, as no path was calculated: the equilibrium constant, times the rate at which its products would rejoin at every collision of hard spheres 5 Å across. That ceiling and kT/h cap every channel. A barrier to rejoining, a change of spin or the need to line up can make the real rate lower by powers of ten. Each is then slowed to 100 Pa of N2 by Lindemann and Hinshelwood's formula, with strong collisions and harmonic states. They're forward rates alone, and an error of 10 kJ/mol changes one 8-fold at 300 °C. The shared entropies' error can be tenfold too, and isn't in the spread."}, "check_against_measurements": "On 36 measured main-group bond enthalpies (nearly all to H, halogens or alkyls, and none of them to Ga or In), ωB97M-V is off by a mean of 10 kJ/mol (3.1%), and passes the marks that were set beforehand. A check on 9 measured activation energies (of β-hydride elimination from alkyls of B, Al and Ga, and of the decay of SiH4, Si2H6 and GeH4) missed its marks, as only 5 gave a saddle in PBE0. With ωB97M-V added for such saddles, 9 of the same cases give one, and ωB97M-V is off by a mean of 10 kJ/mol (6.3%), and most on Si2H6, whose saddle lies under its products. Its changes between like molecules are 83% off, and too few are clear for a verdict. Those had too few cases like this molecule's fastest channel to check it. Against 5 measured rates of silanes' and aluminium alkyls' eliminations at high pressure, the rates were off by a mean factor of 18.1 in ωB97M-V, 19.8 in PBE0-D3(BJ) and 86.0 in r²SCAN-D4. As free-energy barriers, in ωB97M-V, 8 differences between them of over 0.2 eV (0.68 on average) were 29% off, and 100% had the right sign. So ωB97M-V missed our pass mark (tenfold, with differences under 50% off and 85% right in sign). No transition metal's rate was checked, nor the slowing at low pressure.", "searched": {"starts_of_the_molecule": 28, "channels_ranked_by_the_learned_potential": 9, "saddles_sought": 3, "saddles_that_it_found": 3}, "doubts": ["Some of these results are doubtful; see the notes after them."], "channels": [{"reaction": "AlH(CH3)F → AlHF + CH3", "how": "a ligand leaves the metal", "products_less_the_molecule": {"enthalpy_at_298_K_kJ_per_mol": {"ωB97M-V": 357.8, "PBE0-D3(BJ)": 335.7, "r²SCAN-D4": 323.0, "ωB97M(2)": 353.0, "CCSD(T)": 347.3}, "agreement": "They agree on its sign, and span 35 kJ/mol, or 10% of ωB97M-V's.", "the_same_in_plane_waves": {"rev-vdW-DF2": 330.2, "r²SCAN+rVV10": 322.9, "optB88-vdW": 327.1, "RPBE": 310.8}, "PBE0-D3(BJ)_entropy_at_298_K_and_1_bar_J_per_mol_K": 142}, "ceiling_on_the_forward_rate_at_300_°C": {"log10_per_s_in_100_Pa_of_N2": {"ωB97M-V": -15.5, "PBE0-D3(BJ)": -13.7, "r²SCAN-D4": -12.7, "ωB97M(2)": -15.1, "CCSD(T)": -14.6}, "in_ωB97M-V": {"at_high_pressure": {"log10_per_s": -15.0, "Arrhenius_energy_kJ_per_mol": 358, "log10_of_the_prefactor_per_s": 17.6}, "log10_of_the_share_of_10_Pa_of_this_reactant_that_this_step_alone_would_split_at_equilibrium": -10.5}}}, {"reaction": "AlH(CH3)F → Al(CH3)F + H", "how": "a ligand leaves the metal", "products_less_the_molecule": {"enthalpy_at_298_K_kJ_per_mol": {"ωB97M-V": 360.1, "PBE0-D3(BJ)": 333.9, "r²SCAN-D4": 337.9, "ωB97M(2)": 355.5, "CCSD(T)": 356.6}, "agreement": "They agree on its sign, and span 26 kJ/mol, or 7% of ωB97M-V's.", "the_same_in_plane_waves": {"rev-vdW-DF2": 342.2, "r²SCAN+rVV10": 337.3, "optB88-vdW": 342.9, "RPBE": 322.5}, "PBE0-D3(BJ)_entropy_at_298_K_and_1_bar_J_per_mol_K": 111}, "ceiling_on_the_forward_rate_at_300_°C": {"log10_per_s_in_100_Pa_of_N2": {"ωB97M-V": -16.4, "PBE0-D3(BJ)": -14.1, "r²SCAN-D4": -14.5, "ωB97M(2)": -16.0, "CCSD(T)": -16.1}, "in_ωB97M-V": {"at_high_pressure": {"log10_per_s": -16.4, "Arrhenius_energy_kJ_per_mol": 360, "log10_of_the_prefactor_per_s": 16.4}, "log10_of_the_share_of_10_Pa_of_this_reactant_that_this_step_alone_would_split_at_equilibrium": -11.5}}}, {"reaction": "AlH(CH3)F → Al(CH3) + HF", "how": "F and H join and leave the same Al", "products_less_the_molecule": {"enthalpy_at_298_K_kJ_per_mol": {"ωB97M-V": 292.2, "PBE0-D3(BJ)": 290.2, "r²SCAN-D4": 316.0, "ωB97M(2)": 292.8, "CCSD(T)": 293.7}, "agreement": "They agree on its sign, and span 26 kJ/mol, or 9% of ωB97M-V's.", "the_same_in_plane_waves": {"rev-vdW-DF2": 289.4, "r²SCAN+rVV10": 320.9, "optB88-vdW": 297.3, "RPBE": 274.4}, "PBE0-D3(BJ)_entropy_at_298_K_and_1_bar_J_per_mol_K": 115}, "saddle": {"notes": "It's the lowest of 24 tries with the learned potential, refined in PBE0-D3(BJ). It was followed downhill to both sides in PBE0-D3(BJ).", "over_the_molecule": {"enthalpy_at_298_K_kJ_per_mol": {"ωB97M-V": 323.9, "PBE0-D3(BJ)": 312.7, "r²SCAN-D4": 314.9, "ωB97M(2)": 331.0, "CCSD(T)": 334.3}, "agreement": "They agree on its sign, and span 22 kJ/mol, or 7% of ωB97M-V's.", "the_same_in_plane_waves": {"rev-vdW-DF2": 291.4, "r²SCAN+rVV10": 317.1, "optB88-vdW": 300.3, "RPBE": 289.3}, "PBE0-D3(BJ)_entropy_at_298_K_and_1_bar_J_per_mol_K": 1}, "in_PBE0-D3(BJ)": {"imaginary_wavenumber_cm⁻¹": 1244, "breaking": [{"bond": "Al–F", "length_Å": 1.941, "PBE0_order": 0.48}, {"bond": "Al–H", "length_Å": 1.74, "PBE0_order": 0.61}], "forming": [{"bond": "F–H", "length_Å": 1.184, "PBE0_order": 0.31}], "atoms_Å": "Al 0.000 0.000 0.000; C 1.383 0.033 1.384; H 0.921 0.190 2.365; H 2.064 0.872 1.206; H 1.976 -0.883 1.431; F -0.950 1.692 0.028; H -1.289 0.882 -0.767"}}, "forward_rate_at_300_°C": {"log10_per_s_in_100_Pa_of_N2": {"ωB97M-V": -16.4, "PBE0-D3(BJ)": -15.4, "r²SCAN-D4": -15.6, "ωB97M(2)": -17.0, "CCSD(T)": -17.4}, "in_ωB97M-V": {"at_high_pressure": {"log10_per_s": -16.4, "Arrhenius_energy_kJ_per_mol": 328, "log10_of_the_prefactor_per_s": 13.5}, "log10_of_the_share_of_10_Pa_of_this_reactant_that_this_step_alone_would_split_at_equilibrium": -8.2}}}, {"reaction": "AlH(CH3)F → Al(CH2)F + H2", "how": "H moves from C to H through a ring of 4 atoms, and the bond between that H and Al breaks", "products_less_the_molecule": {"enthalpy_at_298_K_kJ_per_mol": {"ωB97M-V": 310.9, "PBE0-D3(BJ)": 312.2, "r²SCAN-D4": 302.8, "ωB97M(2)": 309.9, "CCSD(T)": 295.6}, "agreement": "They agree on its sign, and span 17 kJ/mol, or 5% of ωB97M-V's.", "the_same_in_plane_waves": {"rev-vdW-DF2": 280.1, "r²SCAN+rVV10": 303.7, "optB88-vdW": 281.1, "RPBE": 273.4}, "PBE0-D3(BJ)_entropy_at_298_K_and_1_bar_J_per_mol_K": 118}, "saddle": {"notes": "It's the lowest of 16 tries with the learned potential, refined in PBE0-D3(BJ). It was followed downhill to both sides in PBE0-D3(BJ).", "over_the_molecule": {"enthalpy_at_298_K_kJ_per_mol": {"ωB97M-V": 319.7, "PBE0-D3(BJ)": 306.4, "r²SCAN-D4": 295.7, "ωB97M(2)": 320.5, "CCSD(T)": 308.7}, "agreement": "They agree on its sign, and span 25 kJ/mol, or 8% of ωB97M-V's.", "the_same_in_plane_waves": {"rev-vdW-DF2": 281.5, "r²SCAN+rVV10": 295.6, "optB88-vdW": 285.5, "RPBE": 283.6}, "PBE0-D3(BJ)_entropy_at_298_K_and_1_bar_J_per_mol_K": -11}, "in_PBE0-D3(BJ)": {"imaginary_wavenumber_cm⁻¹": 576, "breaking": [{"bond": "C–H", "length_Å": 1.854, "PBE0_order": 0.2}, {"bond": "Al–H", "length_Å": 1.822, "PBE0_order": 0.28}], "forming": [{"bond": "H–H", "length_Å": 0.886, "PBE0_order": 0.56}], "atoms_Å": "Al 0.000 0.000 0.000; C 0.756 0.145 1.659; H -1.081 0.185 1.412; H 0.581 1.139 2.082; H 1.656 -0.308 2.068; F -0.397 -0.982 -1.260; H -1.558 0.555 0.764"}}, "forward_rate_at_300_°C": {"log10_per_s_in_100_Pa_of_N2": {"ωB97M-V": -16.5, "PBE0-D3(BJ)": -15.3, "r²SCAN-D4": -14.3, "ωB97M(2)": -16.6, "CCSD(T)": -15.5}, "in_ωB97M-V": {"at_high_pressure": {"log10_per_s": -16.5, "Arrhenius_energy_kJ_per_mol": 326, "log10_of_the_prefactor_per_s": 13.2}, "log10_of_the_share_of_10_Pa_of_this_reactant_that_this_step_alone_would_split_at_equilibrium": -9.0}}}, {"reaction": "AlH(CH3)F → AlF + CH4", "how": "C and H join and leave the same Al", "products_less_the_molecule": {"enthalpy_at_298_K_kJ_per_mol": {"ωB97M-V": 43.5, "PBE0-D3(BJ)": 54.9, "r²SCAN-D4": 68.4, "ωB97M(2)": 43.7, "CCSD(T)": 49.4}, "agreement": "They agree on its sign, and span 25 kJ/mol, or 57% of ωB97M-V's.", "the_same_in_plane_waves": {"rev-vdW-DF2": 40.6, "r²SCAN+rVV10": 68.8, "optB88-vdW": 43.0, "RPBE": 33.5}, "PBE0-D3(BJ)_entropy_at_298_K_and_1_bar_J_per_mol_K": 103}, "saddle": {"notes": "It's the lowest of 40 tries with the learned potential, refined in PBE0-D3(BJ). It was followed downhill to both sides in PBE0-D3(BJ).", "over_the_molecule": {"enthalpy_at_298_K_kJ_per_mol": {"ωB97M-V": 357.5, "PBE0-D3(BJ)": 324.4, "r²SCAN-D4": 312.9, "ωB97M(2)": 362.8, "CCSD(T)": 349.9}, "agreement": "They agree on its sign, and span 50 kJ/mol, or 14% of ωB97M-V's.", "the_same_in_plane_waves": {"rev-vdW-DF2": 309.8, "r²SCAN+rVV10": 311.6, "optB88-vdW": 313.0, "RPBE": 307.4}, "PBE0-D3(BJ)_entropy_at_298_K_and_1_bar_J_per_mol_K": 8}, "in_PBE0-D3(BJ)": {"imaginary_wavenumber_cm⁻¹": 819, "breaking": [{"bond": "Al–C", "length_Å": 2.183, "PBE0_order": 0.52}, {"bond": "Al–H", "length_Å": 1.613, "PBE0_order": 0.68}], "forming": [{"bond": "C–H", "length_Å": 1.876, "PBE0_order": 0.26}], "atoms_Å": "Al 0.000 0.000 0.000; C 1.245 0.526 1.714; H 0.720 -0.381 2.071; H 1.095 1.342 2.411; H 2.281 0.335 1.446; F 1.034 -1.075 -0.733; H 0.324 1.524 0.420"}}, "forward_rate_at_300_°C": {"log10_per_s_in_100_Pa_of_N2": {"ωB97M-V": -19.0, "PBE0-D3(BJ)": -16.0, "r²SCAN-D4": -14.9, "ωB97M(2)": -19.4, "CCSD(T)": -18.3}, "in_ωB97M-V": {"at_high_pressure": {"log10_per_s": -19.0, "Arrhenius_energy_kJ_per_mol": 364, "log10_of_the_prefactor_per_s": 14.2}, "log10_of_the_share_of_10_Pa_of_this_reactant_that_this_step_alone_would_split_at_equilibrium": 0.0}}}, {"reaction": "AlH(CH3)F → AlH(CH3) + F", "how": "a ligand leaves the metal", "products_less_the_molecule": {"enthalpy_at_298_K_kJ_per_mol": {"ωB97M-V": 670.9, "PBE0-D3(BJ)": 640.4, "r²SCAN-D4": 652.8, "ωB97M(2)": 664.7, "CCSD(T)": 668.7}, "agreement": "They agree on its sign, and span 31 kJ/mol, or 5% of ωB97M-V's.", "the_same_in_plane_waves": {"rev-vdW-DF2": 672.0, "r²SCAN+rVV10": 658.8, "optB88-vdW": 669.4, "RPBE": 634.0}, "spin–orbit_shift_within_those_kJ_per_mol (only degenerate radicals' and atoms' first-order lowering)": -1.7, "PBE0-D3(BJ)_entropy_at_298_K_and_1_bar_J_per_mol_K": 130}, "ceiling_on_the_forward_rate_at_300_°C": {"log10_per_s_in_100_Pa_of_N2": {"ωB97M-V": -44.2, "PBE0-D3(BJ)": -41.4, "r²SCAN-D4": -42.6, "ωB97M(2)": -43.7, "CCSD(T)": -44.0}, "in_ωB97M-V": {"at_high_pressure": {"log10_per_s": -44.2, "Arrhenius_energy_kJ_per_mol": 672, "log10_of_the_prefactor_per_s": 17.0}, "log10_of_the_share_of_10_Pa_of_this_reactant_that_this_step_alone_would_split_at_equilibrium": -25.1}}}], "these_channels_together": {"conditions": "10 Pa of the vapour in 100 Pa of N2. In ωB97M-V at 300 °C the fastest is AlH(CH3)F → AlHF + CH3, which has only a ceiling. It's for single molecules, with no oligomer counted.", "fastest_of_them_at_300_°C": "the same in every method", "log10_of_the_ceiling_on_the_forward_rate_per_s": {"100 °C": {"ωB97M-V": -32.0, "PBE0-D3(BJ)": -29.5, "r²SCAN-D4": -27.9, "ωB97M(2)": -31.8, "CCSD(T)": -30.7}, "200 °C": {"ωB97M-V": -22.0, "PBE0-D3(BJ)": -19.8, "r²SCAN-D4": -18.6, "ωB97M(2)": -21.6, "CCSD(T)": -20.9}, "300 °C": {"ωB97M-V": -15.4, "PBE0-D3(BJ)": -13.5, "r²SCAN-D4": -12.6, "ωB97M(2)": -15.0, "CCSD(T)": -14.6}, "400 °C": {"ωB97M-V": -10.8, "PBE0-D3(BJ)": -9.2, "r²SCAN-D4": -8.6, "ωB97M(2)": -10.5, "CCSD(T)": -10.1}}, "spread_across_methods_in_powers_of_ten": {"100 °C": 4.1, "200 °C": 3.4, "300 °C": 2.7, "400 °C": 2.2}, "°C_at_which_the_ceiling_on_the_forward_rate_reaches_0.01_per_s": {"ωB97M-V": 760, "PBE0-D3(BJ)": 700, "r²SCAN-D4": 680, "ωB97M(2)": 750, "CCSD(T)": 740}, "°C_at_which_AlH(CH3)F → AlHF + CH3_alone_would_split_1%_of_10_Pa_of_its_reactant_at_equilibrium": {"ωB97M-V": "over 800", "PBE0-D3(BJ)": "over 800", "r²SCAN-D4": "over 800", "ωB97M(2)": "over 800", "CCSD(T)": "over 800"}}, "species": [{"species": "AlH(CH3)F", "spin_in_ωB97M-V": "singlet", "in_PBE0-D3(BJ)": {"ligands": [{"ligand": "CH3", "count": 1, "distances_Å": {"Al–C": [1.936]}, "summed_bond_order": 0.84, "intrinsic_charge_e": -0.38}, {"ligand": "F", "count": 1, "distances_Å": {"Al–F": [1.655]}, "summed_bond_order": 0.66, "intrinsic_charge_e": -0.61}, {"ligand": "H", "count": 1, "distances_Å": {"Al–H": [1.578]}, "summed_bond_order": 0.88, "intrinsic_charge_e": -0.26}], "centre's_charge_e": {"intrinsic": 1.25, "Bader": 2.35}, "dipole_moment_D": 1.87, "highest_filled_level_eV": -8.32, "orbital_gap_eV": 7.41, "zero_point_energy_kJ_per_mol": 116.4, "entropy_at_298_K_J_per_mol_K": 299, "atoms_Å": "Al 0.000 0.000 0.000; C 1.068 0.234 1.598; H 0.473 0.074 2.501; H 1.452 1.258 1.654; H 1.927 -0.439 1.626; F 0.675 -0.769 -1.300; H -1.486 0.495 -0.196"}}, {"species": "Al(CH3)F", "spin_in_ωB97M-V": "doublet", "in_PBE0-D3(BJ)": {"ligands": [{"ligand": "CH3", "count": 1, "distances_Å": {"Al–C": [1.964]}, "summed_bond_order": 0.88, "intrinsic_charge_e": -0.35}, {"ligand": "F", "count": 1, "distances_Å": {"Al–F": [1.662]}, "summed_bond_order": 0.68, "intrinsic_charge_e": -0.61}], "centre's_charge_e": {"intrinsic": 0.96, "Bader": 1.59}, "atoms_Å": "Al 0.000 0.000 0.000; C 0.825 1.780 -0.108; H 0.170 2.524 -0.560; H 1.094 2.107 0.900; H 1.744 1.709 -0.697; F 0.931 -1.201 0.671"}}, {"species": "H", "spin_in_ωB97M-V": "doublet"}, {"species": "AlHF", "spin_in_ωB97M-V": "doublet", "in_PBE0-D3(BJ)": {"ligands": [{"ligand": "F", "count": 1, "distances_Å": {"Al–F": [1.657]}, "summed_bond_order": 0.68, "intrinsic_charge_e": -0.61}, {"ligand": "H", "count": 1, "distances_Å": {"Al–H": [1.607]}, "summed_bond_order": 0.91, "intrinsic_charge_e": -0.22}], "centre's_charge_e": {"intrinsic": 0.83, "Bader": 1.57}, "atoms_Å": "Al 0.000 0.000 0.000; F 0.586 0.839 1.303; H -0.021 -1.598 0.160"}}, {"species": "CH3", "spin_in_ωB97M-V": "doublet", "in_PBE0-D3(BJ)": {"bond_lengths_Å": {"C–H": [1.08]}, "atoms_Å": "C 0.000 0.000 0.000; H 0.208 0.568 0.894; H -0.318 -1.029 0.076; H 0.110 0.460 -0.970"}}, {"species": "AlH(CH3)", "spin_in_ωB97M-V": "doublet", "in_PBE0-D3(BJ)": {"ligands": [{"ligand": "CH3", "count": 1, "distances_Å": {"Al–C": [1.964]}, "summed_bond_order": 0.89, "intrinsic_charge_e": -0.37}, {"ligand": "H", "count": 1, "distances_Å": {"Al–H": [1.608]}, "summed_bond_order": 0.92, "intrinsic_charge_e": -0.23}], "centre's_charge_e": {"intrinsic": 0.59, "Bader": 1.47}, "atoms_Å": "Al 0.000 0.000 0.000; C 0.299 -1.139 1.571; H 1.376 -1.280 1.717; H -0.171 -2.120 1.511; H -0.079 -0.630 2.465; H 0.662 1.466 0.005"}}, {"species": "F", "spin_in_ωB97M-V": "doublet"}, {"species": "Al(CH3)", "spin_in_ωB97M-V": "singlet", "in_PBE0-D3(BJ)": {"ligands": [{"ligand": "CH3", "count": 1, "distances_Å": {"Al–C": [1.987]}, "summed_bond_order": 0.87, "intrinsic_charge_e": -0.43}], "centre's_charge_e": {"intrinsic": 0.43, "Bader": 0.8}, "atoms_Å": "Al 0.000 0.000 0.000; C 0.230 0.130 -1.970; H 0.408 -0.853 -2.424; H -0.657 0.555 -2.455; H 1.081 0.768 -2.239"}}, {"species": "HF", "spin_in_ωB97M-V": "singlet", "in_PBE0-D3(BJ)": {"bond_lengths_Å": {"F–H": [0.92]}, "atoms_Å": "F 0.000 0.000 0.000; H -0.915 -0.015 -0.076"}}, {"species": "AlF", "spin_in_ωB97M-V": "singlet", "in_PBE0-D3(BJ)": {"ligands": [{"ligand": "F", "count": 1, "distances_Å": {"Al–F": [1.666]}, "summed_bond_order": 0.71, "intrinsic_charge_e": -0.62}], "centre's_charge_e": {"intrinsic": 0.62, "Bader": 0.92}, "atoms_Å": "Al 0.000 0.000 0.000; F 0.806 0.757 1.246"}}, {"species": "CH4", "spin_in_ωB97M-V": "singlet", "in_PBE0-D3(BJ)": {"bond_lengths_Å": {"C–H": [1.09]}, "atoms_Å": "C 0.000 0.000 0.000; H 0.445 -0.873 -0.475; H -1.022 0.125 -0.354; H -0.004 -0.137 1.080; H 0.582 0.885 -0.251"}}, {"species": "Al(CH2)F", "spin_in_ωB97M-V": "singlet", "other_low_spins'_electronic_energies_over_it_kJ_per_mol": {"triplet": {"ωB97M-V": 31.9, "PBE0-D3(BJ)": 9.1, "r²SCAN-D4": 2.7, "ωB97M(2)": 27.5}}, "in_PBE0-D3(BJ)": {"ligands": [{"ligand": "CH2", "count": 1, "distances_Å": {"Al–C": [1.818]}, "summed_bond_order": 1.7, "intrinsic_charge_e": -0.57}, {"ligand": "F", "count": 1, "distances_Å": {"Al–F": [1.642]}, "summed_bond_order": 0.69, "intrinsic_charge_e": -0.59}], "centre's_charge_e": {"intrinsic": 1.16, "Bader": 1.97}, "atoms_Å": "Al 0.000 0.000 0.000; C -1.045 -0.954 -1.140; H -0.537 -1.813 -1.585; H -1.533 -0.342 -1.902; F 0.456 0.621 1.450"}}, {"species": "H2", "spin_in_ωB97M-V": "singlet", "in_PBE0-D3(BJ)": {"bond_lengths_Å": {"H–H": [0.74]}, "atoms_Å": "H 0.000 0.000 0.000; H -0.017 0.678 -0.309"}}], "relaxed_again_in_plane_waves": {"method": "From the same search, relaxed in rev-vdW-DF2 with the spin held, and with vibrations by finite differences. Its entropy is harmonic, at 1 bar, with softer modes raised to 50 cm⁻¹.", "species": [{"species": "AlH(CH3)F", "in_rev-vdW-DF2": {"spin": "singlet", "entropy_at_298_K_J_per_mol_K": 300, "wavenumbers_cm⁻¹_(imaginary_as_negative)": "-18 202 388 564 642 663 716 823 1192 1402 1403 1904 2938 3002 3029"}}]}, "notes_on_the_results": {"doubts": ["In ωB97M-V, the saddle of AlH(CH3)F → AlF + CH4 is a mixture of spins (⟨S²⟩ is 0.63, against 0.00 for a pure singlet), and its energy isn't corrected for that.", "The DFT code warned of Al(CH2)F in ωB97M-V (changed spin), so that method's value is less sure.", "The DFT code warned of Al(CH2)F in ωB97M(2) (changed spin), so that method's value is less sure.", "The DFT code warned of Al(CH2)F in r²SCAN-D4 (changed spin, unstable start), so that method's value is less sure."]}, "run_times": ["search over shapes, conformers and spins, with the learned potential OrbMol-v2, 12 runs (2 to 7 atoms): 10 to 36 s each on 4 vCPUs (AMD EPYC, Intel Xeon).", "rev-vdW-DF2 relaxations and vibrations in plane waves, in the DFT code (7 atoms): 490 s on 8 vCPUs (AMD EPYC).", "single points in four functionals in plane waves, in the DFT code, 20 runs (1 to 7 atoms): 44 to 361 s each on 8 vCPUs (AMD EPYC, Intel Xeon).", "PBE0-D3(BJ) relaxations and vibrations, in the DFT code, 14 runs (1 to 7 atoms): 3 to 125 s each on 4 vCPUs (AMD EPYC, Intel Xeon).", "single points in four functionals, with PBE0's charges and bond orders, in the DFT code, 17 runs (1 to 7 atoms): 4 to 54 s each on 4 vCPUs (AMD EPYC, Intel Xeon).", "survey of the ways to fall apart, with the learned potential OrbMol-v2 (7 atoms): 34 s on 4 vCPUs (AMD EPYC).", "CCSD(T) in a triple-zeta basis, and MP2 in a quadruple-zeta one, in the DFT code, 4 runs (7 atoms): 6 to 20 s each on 8 vCPUs (AMD EPYC).", "CCSD(T) in a triple-zeta basis, and MP2 in a quadruple-zeta one, in the DFT code, 12 runs (1 to 6 atoms): 2 to 24 s each on 4 vCPUs (AMD EPYC).", "search for a saddle point, with the learned potential OrbMol-v2, 3 runs (7 atoms): 67 to 136 s each on 4 vCPUs (AMD EPYC).", "PBE0-D3(BJ) saddle search and vibrations, in the DFT code, 3 runs (7 atoms): 88 to 148 s each on 4 vCPUs (AMD EPYC)."]}